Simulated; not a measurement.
{"formula": "Ag2AlAsS4", "space_group": "P1", "property": "second-order optical susceptibility", "method": {"name": "r²SCAN perturbation theory to third order, for the electrons at low frequency with the ions held", "program": "The DFT code, with our own scripts for the figures over directions", "known_error": "In our tests on 17 crystals with gaps over 1.5 eV in r²SCAN, a main entry was typically 15% from the one measured with infrared light and at worst 3 times it, in NaNO₂, and small entries were far rougher."}, "notes": ["The response has local fields but no excitons, and keeps r²SCAN's own gap, which is about 1.8 eV on its k-mesh, though a mesh can miss the band edges.", "d is half of χ⁽²⁾, in Voigt's notation with x along a and y in the plane of a and b. Symmetry, and Kleinman's at low frequency, gives the entries that aren't listed, and all change sign in the inverted crystal.", "A powder's d is Kurtz and Perry's root mean square over orientations, which ignores phase matching. The largest d is a size, without its sign.", "The remaining notes are on the crystal's structure and ground state.", "r²SCAN puts Cu's and Ag's filled d levels too high, so such a compound's gap is typically 0.6 to 1.1 eV too narrow, and can close."], "structure": {"cell": {"a": 5.193, "b": 6.283, "c": 6.364, "alpha": 71.73, "beta": 67.52, "gamma": 88.49}, "sites": [["Ag", "1a", 0, 0, 0], ["Ag", "1a", 0.1957, 0.6367, 0.5636], ["Al", "1a", 0.4594, 0.4961, 0.0044], ["As", "1a", 0.6971, 0.2619, 0.4622], ["S", "1a", 0.1368, 0.186, 0.2536], ["S", "1a", 0.3862, 0.8097, 0.7777], ["S", "1a", 0.6532, 0.6141, 0.2235], ["S", "1a", 0.8047, 0.3361, 0.7593]], "relaxed_in": "r²SCAN", "starting_structure": "a calculated one from the Alexandria database"}, "values": {"powder_d_pm_per_V": 32.4, "largest_d_with_pump_and_harmonic_polarised_alike_pm_per_V": 62.0, "light_polarised_for_that_d": "at θ = 63° from z and φ = −112° from x", "d_pm_per_V": {"d22": -43.1, "d14": 26.6, "d31": -11.3, "d23": -10.3, "d12": -9.59, "d32": 9.32, "d11": -6.44, "d16": 4.99, "d33": 4.33, "d13": 1.33}, "refractive_indices_for_light_polarised": {"at θ = 80° from z and φ = 174° from x": 2.494, "at θ = 82° from z and φ = 83° from x": 2.599, "at θ = 12° from z and φ = −45° from x": 2.641}, "miller_ratio_pm_per_V": 0.18}, "ground_state": {"method": "r²SCAN", "program": "dft", "energy_above_hull_meV_per_atom": 104, "magnetic_order": "none"}, "notes_on_the_results": {"notes": ["Miller's ratio is the powder's d over the cube of the mean linear susceptibility. The run bounds its own numerical error at 0.14 pm/V in an entry of d."]}, "run_times": {"this_property": ["r²SCAN DFPT Raman tensors and χ⁽²⁾ with their ground state (8 atoms, 80 k-points, further k-points of its own for the field's response): 4.5 min on 16 vCPUs (Intel Xeon)."]}}